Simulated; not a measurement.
{"formula": "PrSi2P6", "space_group": "Cmc2_1", "property": "relaxed structure and formation energy", "method": {"name": "r²SCAN", "program": "our DFT code", "known_error": "On compounds of trivalent lanthanides with 4f in the core in our tests, it missed measured volumes by 1.5% and five formation enthalpies by 0.1 eV per atom on average. Its competing phases and elements may have used any of our builds. Put on one zero, their energies agreed within 0.13 meV per atom in nine of ten, but about one magnetic run in fifty ended in another state."}, "notes": ["A learned potential took the relaxation's first steps, and DFT finished it. No distortion of lower symmetry was looked for, except any that an order of spins or orbitals brings, so the crystal may be unstable against one.", "The hull is built from a list of measured and predicted phases of these elements, in the same method. Most of those were relaxed by a learned potential and then loosely by DFT, which in a few left the potential's cell as it was.", "A label such as Pr1 counts that element's sites, in the structure's order.", "The formation energy is relative to double hcp Pr, diamond Si and black P (measured enthalpies usually start from red P or else from white P, which lies higher).", "Our list of phases has no other structure of this formula, so none was compared.", "Pr is calculated as trivalent, with its 4f electrons held in the core, so their moment and levels are left out. Its PAW file is pslibrary's, regenerated with an added f projector that was set by agreement with VASP.", "Holding 4f in the core leaves false steps in formation energy from one lanthanide to the next. The energy above the hull mostly cancels these steps. A frozen 4f shell overstates the lanthanides' contraction. In our r²SCAN tests against measured cells, insulators' volumes were typically 2% too large with Pr or Nd and 1 to 2% too small with Dy to Tm, against 0.5% too large with Y, La or Lu."], "values": {"formation_energy_eV_per_atom": -0.534, "energy_above_hull_meV_per_atom": 0, "band_gap_eV": 1.06, "gap_is_direct": false, "least_direct_gap_eV": 1.09, "density_g_per_cm3": 3.41, "volume_Å3_per_atom": 20.73, "magnetic_order_without_4f_moments": "none", "dimensions_of_bonding": 3, "is_polar": true, "nearest_neighbours_Å": {"Si–P": 2.18, "P–P": 2.19, "Pr–P": 2.92}, "neighbours": {"Pr1, Pr3 and Pr4": "9 P at 2.92 to 3.28 Å [more P from 3.71 Å]", "Pr2": "10 P at 2.98 to 3.54 Å", "Si1, Si2 and Si3": "4 P at 2.18 to 2.28 Å [SiP₄, with angles of 95 to 128°]", "Si4": "4 P at 2.21 to 2.29 Å [SiP₄ tetrahedron, angles 101 to 123°]", "P1, P4, P14 and P15": "2 Si at 2.18 to 2.27 Å (94 to 104° apart) and 2 Pr at 2.98 to 3.28 Å", "P2 and P7": "3 P at 2.19 to 2.21 Å and 1 Pr at 3.09 to 3.25 Å", "P3, P8 and P10": "1 P at 2.20 to 2.21 Å, 2 Si at 2.25 to 2.29 Å and 1 Pr at 3.18 to 3.49 Å", "P5 and P6": "2 P at 2.20 to 2.21 Å (91 to 97° apart) and 2 Pr at 2.92 to 3.29 Å", "P9": "1 P at 2.19 Å, 2 Si at 2.25 and 2.28 Å and 1 Pr at 3.11 Å", "P11 and P12": "2 P at 2.21 to 2.22 Å, 1 Si at 2.26 Å and 1 Pr at 3.06 to 3.24 Å", "P13 and P16": "1 Si at 2.21 to 2.22 Å, 1 P at 2.22 Å (Si–P–P 95 to 100°) and 2 Pr at 3.03 to 3.22 Å"}, "shortest_distances_of_other_pairs_Å": {"Si–Si": 3.25, "Pr–Si": 3.66}, "lowest_mixture_of_other_formulas": [{"formula": "SiP2", "space_group": "Pbam", "share_of_atoms": 0.417, "formation_energy_eV_per_atom": -0.158, "structure_is_from": "the Materials Project"}, {"formula": "PrSiP3", "space_group": "Pna2_1", "share_of_atoms": 0.417, "formation_energy_eV_per_atom": -0.821, "structure_is_from": "the Materials Project"}, {"formula": "PrP5", "space_group": "P2_1/m", "share_of_atoms": 0.167, "formation_energy_eV_per_atom": -0.659, "structure_is_from": "the Materials Project"}], "energy_above_that_mixture_meV_per_atom": -16}, "structure": {"cell": {"a": 10.157, "b": 28.215, "c": 10.416}, "sites": [["Pr", "4a", 0, 0.0405, 0], ["Pr", "4a", 0, 0.2334, 0.4614], ["Pr", "4a", 0, 0.3111, 0.9858], ["Pr", "4a", 0, 0.4196, 0.5759], ["Si", "8b", 0.1602, 0.0806, 0.3999], ["Si", "8b", 0.1706, 0.4335, 0.2188], ["Si", "8b", 0.1708, 0.1781, 0.191], ["Si", "8b", 0.1765, 0.1656, 0.8582], ["P", "4a", 0, 0.0425, 0.2986], ["P", "4a", 0, 0.0779, 0.7214], ["P", "4a", 0, 0.1562, 0.7235], ["P", "4a", 0, 0.227, 0.176], ["P", "4a", 0, 0.3202, 0.7065], ["P", "4a", 0, 0.3452, 0.372], ["P", "4a", 0, 0.425, 0.9393], ["P", "4a", 0, 0.4685, 0.1153], ["P", "8b", 0.1533, 0.0475, 0.599], ["P", "8b", 0.1542, 0.3541, 0.2255], ["P", "8b", 0.1597, 0.4574, 0.8248], ["P", "8b", 0.1629, 0.2685, 0.689], ["P", "8b", 0.1996, 0.4708, 0.4045], ["P", "8b", 0.2027, 0.1564, 0.3987], ["P", "8b", 0.2035, 0.1224, 0.039], ["P", "8b", 0.2056, 0.2427, 0.8856]], "relaxed_in": "r²SCAN", "before_relaxation": {"source": "a calculated one from the Materials Project", "space_group": "Cmc2_1", "cell": {"a": 10.188, "b": 28.17, "c": 10.41}, "sites": [["Pr", "4a", 0, 0.0405, 0], ["Pr", "4a", 0, 0.2341, 0.4616], ["Pr", "4a", 0, 0.3108, 0.9822], ["Pr", "4a", 0, 0.4193, 0.5755], ["Si", "8b", 0.1605, 0.0807, 0.3996], ["Si", "8b", 0.1704, 0.4335, 0.2183], ["Si", "8b", 0.1716, 0.1784, 0.1915], ["Si", "8b", 0.1773, 0.1652, 0.8586], ["P", "4a", 0, 0.0417, 0.298], ["P", "4a", 0, 0.0774, 0.7228], ["P", "4a", 0, 0.1565, 0.7235], ["P", "4a", 0, 0.2275, 0.1757], ["P", "4a", 0, 0.3184, 0.7006], ["P", "4a", 0, 0.3452, 0.3709], ["P", "4a", 0, 0.4246, 0.9386], ["P", "4a", 0, 0.4694, 0.1143], ["P", "8b", 0.1528, 0.0465, 0.5985], ["P", "8b", 0.1538, 0.3536, 0.2226], ["P", "8b", 0.1592, 0.4577, 0.8233], ["P", "8b", 0.1645, 0.2667, 0.6894], ["P", "8b", 0.2004, 0.4705, 0.4065], ["P", "8b", 0.2041, 0.1572, 0.4003], ["P", "8b", 0.2064, 0.1216, 0.0399], ["P", "8b", 0.2074, 0.2427, 0.889]]}}, "notes_on_the_results": {"notes": ["Through its 9 to 10 P, each Pr shares edges with 2 to 3 Pr and 0 to 2 Si, and corners with 1 to 3 Pr and 8 to 12 Si. Through its 4 P, each Si shares an edge with 0 to 1 Pr, and corners with 4 to 6 Pr and 3 Si (Si–P–Si 94 to 112°).", "The relaxed crystal is itself among the listed phases, one from the Materials Project, and the Materials Project or the COD lists a sample in its space group.", "No moments survive from a start with parallel spins.", "The band gap is indirect, from Γ to the zone-boundary point k = (0, 1, 0). At their nearest, the two edges' k-points lie 0.22 Å⁻¹ apart. The least direct gap lies at a point near k = (0, 0.67, 0). Here k is in the reciprocal axes of the conventional cell.", "At its size, the gap in r²SCAN is typically 20 to 40% too narrow, by our tests, and can be under half the real one."]}, "run_times": {"relaxation_and_ground_state": ["The learned potential PET-OMat, first guess at the structure, which DFT may not use (72 atoms): 8 s on 4 vCPUs (AMD EPYC).", "Our DFT code, r²SCAN single point, 2 runs (72 atoms): 36 s (15 k-points, spin-polarised) and 38 s (36 k-points) on 16 vCPUs (AMD EPYC).", "Our DFT code, r²SCAN relaxation (72 atoms, 15 k-points, 7 steps): 46 s on 16 vCPUs (AMD EPYC).", "Our DFT code, r²SCAN single point with band energies, 2 runs (72 atoms, 15 k-points): 48 s (bands at 13 k-points) and 60 s (bands at 24 k-points) on 16 vCPUs (AMD EPYC).", "Together these used 61 vCPU-minutes."]}}